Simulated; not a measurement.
{"formula": "CsLiOsCl6", "space_group": "P312", "property": "electric field gradients and quadrupole couplings", "method": {"name": "r²SCAN+rVV10", "program": "dft", "known_error": "These runs use the DFT code's usual PAW data, as the ground state did."}, "notes": ["The gradients are for atoms at rest. Vzz is the tensor's principal value of largest size. A coupling is the size of eQVzz/h, for the isotope's tabulated quadrupole moment Q (Stone, IAEA, INDC(NDS)-0833, 2021).", "Spin–orbit coupling is left out, which can move the gradients at and beside Os. In our tests it moved some heavy elements' by next to nothing, and Bi's in Bi₂Se₃ by over half.", "We haven't compared a gradient at Os with measurement, so the known error doesn't cover it.", "The gradients are those of the magnetic state, whose order, uneven filling of the orbitals or slight distortion can give a site a gradient or an asymmetry that the structure's symmetry forbids. Where it makes a site's atoms differ, the largest is given. An NQR line leaves out the hyperfine field of that order, which would split it.", "The gradient at Os depends on how its open d shell is filled, which spin–orbit coupling, left out here, can change. In our tests on four salts of Fe with nearly degenerate d orbitals, the splittings were mostly 1.6 to 3 times too large.", "The remaining notes are on the crystal's structure and ground state.", "Without a U, the gap in r²SCAN+rVV10 of a compound with moments on an open d shell can be several times too narrow.", "The magnetic orders were compared without spin–orbit coupling, which is strong on Os, and can change which is lowest.", "r²SCAN+rVV10 can choose the wrong magnetic order, or give one to a crystal that really has none."], "caution": "The crystal's structure or ground state is in some doubt; see the notes after the results.", "structure": {"cell": {"a": 6.304, "c": 7.759}, "sites": [["Cs", "1a", 0, 0, 0], ["Li", "1d", "1/3", "2/3", 0.5], ["Os", "1f", "2/3", "1/3", 0.5], ["Cl", "6l", 0.3751, 0.0212, 0.6748]], "relaxed_in": "r²SCAN+rVV10", "starting_structure": "a calculated one from the Alexandria database"}, "values": {"sites": {"Cs": {"Vzz_1e21_V_per_m2": -8.0, "asymmetry": 0.0, "isotope": "133Cs", "quadrupole_coupling_size_MHz": 0.663, "highest_NQR_line_MHz": 0.142}, "Li": {"Vzz_1e21_V_per_m2": 0.018, "asymmetry": 0.0, "isotope": "7Li", "quadrupole_coupling_size_MHz": 0.017, "highest_NQR_line_MHz": 0.009}, "Os": {"Vzz_1e21_V_per_m2": -40.3, "asymmetry": 0.0, "Vzz_axis": "along c", "isotope": "189Os", "quadrupole_coupling_size_MHz": 839, "highest_NQR_line_MHz": 419}, "Cl": {"Vzz_1e21_V_per_m2": 17.7, "asymmetry": 0.21, "isotope": "35Cl", "quadrupole_coupling_size_MHz": 35.0, "highest_NQR_line_MHz": 17.6}}}, "ground_state": {"method": "r²SCAN+rVV10", "program": "dft", "energy_above_hull_meV_per_atom": 70, "magnetic_order": "ferromagnetic", "kind_of_order_is_decided_in_this_method": false}, "notes_on_the_results": {"notes": ["By Löwdin's projections in the DFT code, Os's d orbitals hold 6.34 electrons, and dxy + dx²−y² − (dxz + dyz)/2 − dz² is −0.59, with z along the axis of Vzz. These counts move charge from anions to cations, so they compare only between sites with like neighbours, and to about 0.03 electron. A positive imbalance makes Vzz more positive, but uneven p orbitals, which aren't counted, often outweigh it.", "The remaining notes are on the crystal's structure and ground state.", "The magnetic order is undecided, since the lowest states are too close to rank with confidence.", "By the formula's charges, its Os has four 5d electrons, and in an octahedron spin–orbit coupling usually leaves such an ion with no moment (J = 0). So the real crystal may well have no moments on Os, and no order of them. In our tests K₂OsBr₆ and Ba₂YIrO₆ kept their moments even with the coupling, though both are really non-magnetic (Warzanowski et al., doi:10.1103/PhysRevB.108.125120, 2023; and Hammerath et al., arXiv:1707.06027, 2017)."]}, "run_times": {"this_property": ["r²SCAN+rVV10 single point with electric field gradients (9 atoms, 192 k-points, spin-polarised): 3.5 min on 4 vCPUs (Intel Xeon).", "r²SCAN+rVV10 single point (9 atoms, 192 k-points, spin-polarised): 44 s on 16 vCPUs (Intel Xeon).", "Together these used 26 vCPU-minutes."]}}